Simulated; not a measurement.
{"formula": "TiCo6As4", "space_group": "P-6m2", "property": "Bader charges", "method": {"name": "r²SCAN, with Bader's analysis of the density", "program": "our DFT code", "known_error": "In our tests on over 100 crystals, our DFT code's and VASP's mean charges of an element differed by 0.01 e in the median, and by about 0.3 e at most, in perchlorates, where our DFT code's match a calculation with all the electrons."}, "notes": ["Sites are numbered by element in the order of the structure's list, and are given only where an element's atoms differ by 0.05 e or more.", "A Bader charge is not an oxidation state: in a salt it's usually smaller, and in an alloy it also counts how the atoms share the space.", "Our own script averages the atoms' charges, and gives any maximum of the density on a bond between two like atoms of a non-metal or metalloid to those atoms.", "Electrons between the atoms, as in an electride, count as an atom's unless the density has a maximum there.", "The remaining notes are on the crystal's structure and ground state.", "r²SCAN puts the magnetic metals Cr, Fe and Co too low in energy beside many of their compounds, so one that has been made can seem unstable, most of all where that element is among its competing phases.", "r²SCAN can give a metal moments that are too large, or that the real one lacks, and can choose the wrong order."], "values": {"mean_charges_e": {"Ti": 1.45, "Co": 0.1, "As": -0.52}, "charges_of_unlike_sites_e": {"Co1": 0.19, "Co2": 0.01, "As1": -0.44, "As2": -0.54}, "mean_basin_volumes_Å3": {"Ti": 10.8, "Co": 10.9, "As": 15.6}}, "structure": {"cell": {"a": 6.755, "c": 3.508}, "sites": [["Ti", "1a", 0, 0, 0], ["Co", "3j", 0.5353, 0.4647, 0], ["Co", "3k", 0.2, 0.8, 0.5], ["As", "1c", "1/3", "2/3", 0], ["As", "3k", 0.8172, 0.1828, 0.5]], "relaxed_in": "r²SCAN", "starting_structure": "a calculated one from the Alexandria database"}, "ground_state": {"method": "r²SCAN", "program": "our DFT code", "energy_above_hull_meV_per_atom": 124, "magnetic_order": "ferromagnetic"}, "run_times": {"this_property": ["Our DFT code, r²SCAN single point with Bader charges (11 atoms, 896 k-points, spin-polarised): 89 s on 16 vCPUs (Intel Xeon)."]}}